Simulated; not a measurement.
{"formula": "SrCa2Ti2O7", "space_group": "P4_2/mnm", "property": "electric field gradients and quadrupole couplings", "method": {"name": "r²SCAN", "program": "dft", "known_error": "In our tests on 74 crystals, 83 quadrupole couplings of various elements lay typically 10% from the measured ones, and within 25% four times in five, though small ones can be far off."}, "notes": ["The gradients are for atoms at rest. Vzz is the tensor's principal value of largest size. A coupling is the size of eQVzz/h, for the isotope's tabulated quadrupole moment Q (Stone, IAEA, INDC(NDS)-0833, 2021). A site's number counts its element's sites in the structure's order.", "The remaining notes are on the crystal's structure and ground state.", "The gap in r²SCAN is typically 20 to 30% too narrow, by our tests."], "caution": "Some of these results are doubtful; see the notes after them.", "values": {"sites": {"Sr": {"Vzz_1e21_V_per_m2": -4.11, "asymmetry": 0.6, "isotope": "87Sr", "quadrupole_coupling_size_MHz": 30.3, "highest_NQR_line_MHz": 4.91}, "Ca": {"Vzz_1e21_V_per_m2": -2.16, "asymmetry": 0.82, "isotope": "43Ca", "quadrupole_coupling_size_MHz": 2.13, "highest_NQR_line_MHz": 0.423}, "Ti": {"Vzz_1e21_V_per_m2": -1.24, "asymmetry": 0.91, "Vzz_axis": "towards a neighbouring O", "isotope": "49Ti", "quadrupole_coupling_size_MHz": 7.43, "highest_NQR_line_MHz": 1.45}, "O1": {"Vzz_1e21_V_per_m2": 2.12, "asymmetry": 0.93, "isotope": "17O", "quadrupole_coupling_size_MHz": 1.31, "highest_NQR_line_MHz": 0.351}, "O2": {"Vzz_1e21_V_per_m2": 1.25, "asymmetry": 0.87, "isotope": "17O", "quadrupole_coupling_size_MHz": 0.775, "highest_NQR_line_MHz": 0.21}, "O3": {"Vzz_1e21_V_per_m2": 1.6, "asymmetry": 0.17, "isotope": "17O", "quadrupole_coupling_size_MHz": 0.991, "highest_NQR_line_MHz": 0.296}, "O4": {"Vzz_1e21_V_per_m2": -1.37, "asymmetry": 0.76, "isotope": "17O", "quadrupole_coupling_size_MHz": 0.848, "highest_NQR_line_MHz": 0.233}, "O5": {"Vzz_1e21_V_per_m2": 0.59, "asymmetry": 0.53, "isotope": "17O", "quadrupole_coupling_size_MHz": 0.368, "highest_NQR_line_MHz": 0.105}}}, "structure": {"cell": {"a": 5.501, "c": 19.355}, "sites": [["Sr", "4f", 0.2479, 0.2479, 0], ["Ca", "8j", 0.2311, 0.2311, 0.1859], ["Ti", "8j", 0.2483, 0.2483, 0.397], ["O", "4e", 0, 0, 0.0885], ["O", "4e", 0, 0, 0.3835], ["O", "4g", 0.2809, 0.7191, 0], ["O", "8h", 0, 0.5, 0.1018], ["O", "8j", 0.2935, 0.2935, 0.2998]], "relaxed_in": "r²SCAN", "starting_structure": "a calculated one from the Open Quantum Materials Database"}, "ground_state": {"method": "r²SCAN", "program": "dft", "energy_above_hull_meV_per_atom": 10, "magnetic_order": "none"}, "notes_on_the_results": {"notes": ["Where the asymmetry is near 1, Vzz's sign and axis say little."]}, "run_times": {"this_property": ["r²SCAN single point with electric field gradients (48 atoms, 64 k-points): 15 s on 16 vCPUs (AMD EPYC)."]}}